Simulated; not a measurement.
{"formula": "NbB", "space_group": "Cmcm", "property": "electron–phonon coupling and superconductivity", "method": {"name": "Harmonic phonons and their coupling to the electrons by linear response in r²SCAN, without spin–orbit coupling, and then the isotropic Eliashberg equations, with an assumed μ* of 0.13, the conventional value (arXiv:cond-mat/9604124), which we take at the phonons' root mean square energy", "program": "dft", "known_error": "In our tests on 39 superconductors it gave 0.3 to 5.5 times the measured transition temperature, and typically 1.3 times, on 20 its λ was typically 1.5 times the value inferred from experiment, and a few metals that hardly superconduct, or don't, got transitions of up to 12 K."}, "notes": ["The mesh of phonons stands for a supercell 13 Å wide. The electrons' smearing of 0.4 eV, with which the phonons were calculated, can hide a weak charge-density wave.", "A transition temperature of zero means that none was found down to 0.1 K."], "values": {"electron_phonon_coupling_lambda": 0.25, "lambda_by_the_element_that_moves": {"Nb": 0.18, "B": 0.07}, "three_lowest_branches_share_of_lambda_percent": 35, "most_strongly_coupled_share_of_the_zone_that_gives_half_of_lambda_percent": 35, "superconducting_temperature_K": 0.0, "superconducting_temperature_at_other_mu_star_K": {"0.10": 0, "0.16": 0}, "superconducting_temperature_anisotropic_K": 0.0, "sommerfeld_coefficient_with_phonon_enhancement_mJ_per_K2_per_mol_of_formula_units": 1.3, "states_of_both_spins_at_fermi_level_per_eV_per_atom": 0.23, "plasma_energy_eV": 4.9, "root_mean_square_fermi_speed_1e6_m_per_s": 0.68, "coupling_weighted_logarithmic_mean_phonon_energy_meV": 35, "coupling_weighted_root_mean_square_phonon_energy_meV": 43, "lambda_times_mean_square_phonon_energy_meV2": 480, "phonon_energy_below_which_half_of_lambda_lies_meV": 30, "highest_phonon_energy_meV": 82}, "measured": ["The measured Sommerfeld coefficient is about 1.39 mJ/K² per mole of formula units (quoted by Abud et al., arXiv:1708.08570, 2017).", "A measured coefficient includes the enhancement of the electrons' mass by phonons and by spin fluctuations.", "Measured: Sommerfeld coefficient 0.775 mJ/(K²·mol of atoms).", "Measured: Sommerfeld coefficient 0.695 mJ/(K² mol of atoms) (roughly).", "Measured: superconducting temperature 8.25 K (B_f, low-temperature modification).", "Measured: superconducting temperature 8.3 K.", "Measured: superconducting temperature 8.25 K (Bf)."], "structure": {"cell": {"a": 3.299, "b": 8.744, "c": 3.166}, "sites": [["Nb", "4c", 0, 0.1453, 0.25], ["B", "4c", 0, 0.4417, 0.25]], "relaxed_in": "r²SCAN", "starting_structure": "a measured one from the Crystallography Open Database"}, "ground_state": {"method": "r²SCAN", "program": "dft", "energy_above_hull_meV_per_atom": 0, "magnetic_order": "none"}, "notes_on_the_results": {"notes": ["With an eighth of the points on the mesh for the Fermi surface, λ comes out 6% lower. That is usually mostly the coarser mesh's own error, and no error bar. The full mesh's density of states is within 3% of the converged one. The phonons' own mesh wasn't refined. The phonons were calculated directly at only some of the wavevectors that would double the primitive cell, so an instability there could be missed. They are only interpolated at q = (0, 0, 0.5), q = (0, 1, 0.5) and q = (0.5, 0.5, 0) in the reciprocal axes of the cell that is given."]}, "run_times": {"this_property": ["r²SCAN single point (4 atoms, 200 k-points): 4 s on 4 vCPUs (AMD EPYC).", "r²SCAN relaxation (4 atoms, 864 k-points, 4 steps): 6 s on 4 vCPUs (AMD EPYC).", "r²SCAN relaxation (4 atoms, 4,400 k-points, 5 steps): 10 s on 16 vCPUs (AMD EPYC).", "r²SCAN DFPT electron–phonon coupling with its ground state, Boltzmann resistivity and Eliashberg equations (4 atoms, 972 k-points, 36-point q-mesh, 18,432-point fine k- and q-mesh): 14 min on 60 vCPUs (Intel Xeon).", "Together these used 14 vCPU-hours."]}}